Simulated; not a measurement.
{"formula": "Li3(TeO3)(OH)", "space_group": "P2_1/m", "property": "Seebeck coefficient against doping and temperature", "of": {"carriers": "holes"}, "method": {"name": "Boltzmann equation at a constant relaxation time, on r²SCAN's bands with spin–orbit coupling and without rVV10", "program": "The DFT code and BoltzTraP2 26.3.1", "known_error": "In our only tests with gaps over 1 eV in r²SCAN, on three oxides and TiCoSb, whose gaps reach 2.2 eV, it fell short of all 14 measured coefficients, typically by a third."}, "notes": ["BoltzTraP2 interpolated the bands from 271 k-points that symmetry leaves distinct, and misses further points near the edges by about 1 meV.", "Each mass is that of one parabolic band with as many holes and the same conductivity or Seebeck coefficient.", "The values without an axis are for grains of all orientations side by side. In so low a symmetry the axes are the conductivity's principal ones, which are found anew at each doping and temperature.", "While one sign of carrier conducts, the coefficient depends on how the relaxation time changes with energy, and not on its length. The second set of values has scattering in proportion to the density of states, which in doped crystals missed measurements by more, nearly always falling short, and sometimes had the wrong sign.", "Doping only moves the Fermi level in the static crystal's bands, which is crude at 10²¹ per cm³. Phonon drag and polarons are left out, and whether the crystal can be so doped or so heated isn't calculated.", "The remaining notes are on the crystal's structure and ground state.", "The gap in r²SCAN+rVV10 is typically 20 to 30% too narrow, by our tests."], "caution": "Some of these results are doubtful; see the notes after them.", "values": {"net_doping_per_cm3": [1e+18, 1e+19, 1e+20, 1e+21], "seebeck_coefficient_microvolt_per_K": {"300 K": [652, 454, 261, 100], "600 K": [742, 544, 347, 161], "900 K": [785, 587, 389, 195]}, "seebeck_coefficient_with_scattering_by_density_of_states_microvolt_per_K": {"300 K": [595, 398, 207, 59], "600 K": [689, 490, 295, 118], "900 K": [740, 542, 344, 156]}, "seebeck_coefficient_by_axis_microvolt_per_K": {"best conducting": {"300 K": [647, 450, 256, 95], "600 K": [730, 532, 334, 146], "900 K": [764, 566, 368, 170]}, "second": {"300 K": [663, 465, 272, 115], "600 K": [767, 569, 372, 188], "900 K": [812, 614, 416, 222]}, "third": {"300 K": [650, 452, 258, 82], "600 K": [729, 531, 334, 148], "900 K": [793, 595, 398, 212]}}, "conductivity_over_relaxation_time_1e18_per_ohm_m_s": {"300 K": [0.0096, 0.096, 0.95, 8.4], "600 K": [0.0083, 0.083, 0.82, 7.6], "900 K": [0.0072, 0.072, 0.71, 6.7]}, "conductivity_over_relaxation_time_by_axis_1e18_per_ohm_m_s": {"best conducting": {"300 K": [0.017, 0.17, 1.7, 15], "600 K": [0.014, 0.14, 1.4, 12], "900 K": [0.011, 0.11, 1.1, 10]}, "second": {"300 K": [0.0084, 0.084, 0.84, 8.2], "600 K": [0.0084, 0.084, 0.84, 8.4], "900 K": [0.0082, 0.082, 0.82, 8.1]}, "third": {"300 K": [0.003, 0.03, 0.3, 2.5], "600 K": [0.0024, 0.024, 0.24, 2.0], "900 K": [0.002, 0.02, 0.2, 1.8]}}, "fermi_level_below_the_valence_band_top_eV": {"300 K": [-0.13, -0.07, -0.01, 0.09], "600 K": [-0.32, -0.2, -0.08, 0.06], "900 K": [-0.54, -0.36, -0.18, 0.02]}, "conductivity_mass_in_electron_masses": {"300 K": [2.9, 2.9, 3.0, 3.4], "600 K": [3.4, 3.4, 3.4, 3.7], "900 K": [3.9, 3.9, 4.0, 4.2]}, "seebeck_mass_in_electron_masses": {"300 K": [3.4, 3.4, 3.4, 3.6], "600 K": [3.4, 3.4, 3.4, 3.4], "900 K": [3.2, 3.2, 3.2, 3.1]}, "highest_power_factor_over_relaxation_time_1e10_W_per_m_K2_s": {"300 K": 8.8, "600 K": 20, "900 K": 25}, "doping_at_that_power_factor_per_cm3": {"300 K": 5e+20, "600 K": 1e+21, "900 K": 1e+21}, "seebeck_coefficient_at_that_power_factor_microvolt_per_K": {"300 K": 138, "600 K": 161, "900 K": 195}, "gap_of_these_bands_eV": 4.12}, "structure": {"cell": {"a": 5.388, "b": 6.299, "c": 6.55, "beta": 113.53}, "sites": [["Li", "2e", 0.2195, 0.25, 0.1508], ["Li", "4f", 0.2468, 0.5165, 0.8433], ["H", "2e", 0.0411, 0.25, 0.458], ["Te", "2e", 0.6728, 0.25, 0.6744], ["O", "2e", 0.0505, 0.25, 0.8144], ["O", "2e", 0.9806, 0.25, 0.2984], ["O", "4f", 0.4032, 0.5257, 0.1735]], "relaxed_in": "r²SCAN+rVV10", "starting_structure": "a measured one from the Crystallography Open Database"}, "ground_state": {"method": "r²SCAN+rVV10", "program": "dft", "energy_above_hull_meV_per_atom": 0, "magnetic_order": "none"}, "notes_on_the_results": {"notes": ["The bands have a gap of 4.12 eV, against a gap of 4.13 eV without spin–orbit coupling.", "Within 0.3 eV of their top, the valence bands have maxima at the zone-boundary point k = (0, 0, 0.5) (one valley). Here k is in the reciprocal axes of the conventional cell. Valleys with a barrier of under 15 meV between them count as one.", "The highest power factor is sought among the dopings of 10¹⁷ to 10²¹ per cm³ that give the coefficient the carriers' own sign, and leave the Fermi level within 0.5 eV of the gap. At 600 and 900 K it is still rising at one of those limits."]}, "run_times": {"this_property": ["r²SCAN single point (18 atoms, 48 k-points): 7 s on 4 vCPUs (AMD EPYC).", "r²SCAN single point (18 atoms, 180 k-points): 7 s on 16 vCPUs (AMD EPYC).", "r²SCAN single point with band energies (18 atoms, 48 k-points, bands at 124 k-points): 8 s on 16 vCPUs (AMD EPYC).", "r²SCAN single point with band energies, 2 runs (18 atoms, 48 k-points): 6 s (bands at 10 k-points) and 12 s (bands at 36 k-points) on 4 vCPUs (AMD EPYC).", "r²SCAN+SOC single point with band energies, 2 runs (18 atoms, 48 k-points): 19 s (bands at 62 k-points) and 50 s (bands at 249 k-points) on 16 vCPUs (AMD EPYC).", "BoltzTraP2, band interpolation and Boltzmann transport (18 atoms, 11 bands, 271 irreducible k-points): 4 s on 4 vCPUs (AMD EPYC).", "BoltzTraP2, band interpolation and search for valleys (18 atoms, 11 bands, 271 irreducible k-points): 2 s on 4 vCPUs (AMD EPYC).", "Together these used 24 vCPU-minutes."]}}